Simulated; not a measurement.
{"material": "amorphous La₆₆Si₁₅Hf₁₃Ba₆ oxide", "family": "amorphous high-κ oxides", "design": {"base": "La", "second": "Si", "second_percent": 15, "third": "Ba", "third_percent": 6, "fourth": "Hf", "fourth_percent": 13, "nitrogen": 0}, "nominal_atomic_percent": {"Ba": 2.3, "Hf": 4.98, "La": 25.29, "O": 61.69, "Si": 5.75}, "method": "One cell of this glass, which learned potentials quenched from the melt and DFT then relaxed. One cell's values scatter about the glass's. Springs kept the hot anions from pairing. So fast a quench leaves more disorder than a real glass has, and the composition may really crystallise or unmix. VASP then calculated the cells in r²SCAN+rVV10 at one k-point, without spin. A cell counts as relaxed if no force is over 0.15 eV/Å. A learned potential proposes how the ions follow a strain or a field, and directions in which it slides are pinned. That can leave one cell's modulus a fifth too high. The moduli are Voigt's averages, an upper bound. Neighbours are counted within 1.32 times the cation's usual distance to its three nearest anions, and their means are over the cations. The mean bond length averages each kind of bond's median. The formation energy is from the elements' crystals and molecules, whose runs had their own cutoff and k-meshes, with no correction. The electrons' responses are plain r²SCAN's. The spectrum is of independent electrons on a finer mesh, with the empty bands raised by HSE06's shift. Tauc's line is fitted where α is 30,000 to 200,000 per cm, and no gap is given where it ends well below the cells' lowest transitions. The index is at 633 nm, from ε∞ in a finite field, with that spectrum's dispersion.", "check_against_measurements": {"summary": "Against measurements on dense films and bulk glasses of oxides and oxynitrides, this method's mean error, and its root-mean-square error in a change, were: density 1% low and 5% (45 cases); Young's modulus 18% low and 21% (29 cases); index 1% high and 3% (34 cases); dielectric constant κ 3% low and 37% (76 cases); Tauc gap 13% low and 23% (31 cases, and 1 with no value). Over amorphous materials of all sorts, they were 1% high and 2% for 50 bond lengths, and 1% high and 13% for 53 coordination numbers. No formation energy or thermal conductivity was compared.", "properties": {"density": {"bar": "met", "least_change_taken_as_resolved": "12%"}, "Young's modulus": {"bar": "missed, with an error in a change of 21% (23% among films), against a bar of 11% and 64% for predicting no change", "least_change_taken_as_resolved": "26%"}, "refractive index": {"bar": "missed, with an error in a change of 4.1% among films, against a bar of 3.5% and 19% for predicting no change", "least_change_taken_as_resolved": "7%"}, "dielectric constant κ": {"bar": "missed, with an error in a change of 37% (45% among films), against a bar of 15% and 90% for predicting no change", "least_change_taken_as_resolved": "57%"}, "Tauc gap": {"bar": "missed, with an error in a change of 23%, against a bar of 9% and 39% for predicting no change", "least_change_taken_as_resolved": "26%"}, "mean bond length": {"bar": "missed, with an error in a change of 2.7% among films, against a bar of 2% and 22% for predicting no change", "least_change_taken_as_resolved": "4%"}, "mean coordination number": {"bar": "missed, with an error in a change of 13% (15% among films), against a bar of 10% and 69% for predicting no change", "least_change_taken_as_resolved": "17%"}}}, "known_limit": "In the comparison with measurements, five of nine films with much La or Zr had a calculated κ of 1.6 to 1.8 times the measured one, though two of LaLuO₃ had a third too little. So a rise in κ that comes from adding either may not be real.", "atoms_in_the_cell": {"Ba": 2, "Hf": 5, "La": 26, "O": 63, "Si": 6}, "density_g_per_cm3": 6.164, "youngs_modulus_gpa": 103.175, "mean_coordination": 6.282, "mean_bond_length_angstrom": 2.37, "formation_energy_ev_per_atom": -3.646, "bulk_modulus_gpa": 91.438, "shear_modulus_gpa": 39.322, "failures": [], "structure_from_the_learned_potential": {"cubic_cell_side_angstrom": 11.734, "positions_angstrom": {"Ba": [[3.836, 9.767, 3.073], [0.358, 3.326, 10.589]], "Hf": [[7.403, 6.195, 7.523], [9.21, 1.97, 1.646], [8.774, 7.393, 4.833], [0.599, 0.994, 7.22], [8.942, 6.279, 10.254]], "La": [[4.809, 3.793, 6.712], [5.519, 1.79, 3.571], [7.591, 1.433, 6.763], [4.038, 0.227, 6.399], [4.625, 6.323, 9.77], [6.285, 3.724, 0.499], [5.18, 7.555, 5.376], [11.018, 5.682, 1.736], [0.796, 0.344, 1.097], [3.144, 5.909, 1.581], [6.411, 11.284, 0.438], [0.072, 10.142, 4.739], [7.754, 10.585, 3.929], [6.467, 9.638, 8.683], [0.736, 6.88, 10.38], [9.536, 9.209, 0.221], [3.946, 1.546, 9.786], [8.281, 4.283, 4.048], [2.582, 8.958, 7.478], [10.609, 4.07, 7.107], [9.987, 9.155, 7.68], [1.804, 3.021, 4.172], [1.012, 6.661, 5.127], [9.373, 0.512, 9.905], [3.444, 9.534, 11.043], [6.612, 7.623, 1.768]], "O": [[11.67, 7.96, 0.795], [11.66, 11.103, 8.497], [10.092, 7.945, 9.763], [8.013, 8.059, 6.906], [10.728, 1.577, 0.38], [2.962, 7.204, 11.274], [10.293, 6.063, 5.405], [2.892, 8.009, 5.447], [8.018, 10.399, 10.554], [5.837, 11.418, 2.748], [4.823, 9.717, 6.71], [4.839, 1.65, 0.599], [9.829, 3.769, 2.138], [7.008, 8.421, 4.12], [9.22, 5.634, 8.252], [0.939, 8.228, 3.244], [4.447, 8.543, 9.213], [0.582, 2.639, 6.079], [0.268, 8.644, 6.511], [2.349, 2.252, 0.077], [9.241, 0.858, 3.404], [7.894, 4.393, 10.442], [10.963, 2.055, 8.405], [2.823, 1.139, 2.392], [6.306, 0.278, 5.331], [1.225, 5.155, 3.347], [10.561, 5.442, 11.062], [7.344, 5.977, 5.449], [0.644, 4.896, 8.421], [7.334, 2.878, 2.409], [6.584, 3.1, 5.198], [2.389, 1.218, 8.051], [3.782, 2.256, 5.131], [5.322, 6.135, 7.319], [1.196, 5.29, 0.44], [9.644, 2.689, 5.235], [10.689, 0.334, 5.667], [8.388, 7.157, 0.229], [5.108, 9.275, 0.889], [11.672, 1.586, 3.478], [11.171, 10.743, 11.001], [1.271, 9.18, 9.665], [4.578, 7.206, 3.093], [9.657, 9.216, 4.962], [5.664, 3.297, 9.972], [3.272, 4.273, 8.738], [7.907, 9.796, 1.727], [3.852, 3.544, 2.04], [8.441, 11.087, 7.86], [2.385, 4.935, 6.305], [7.057, 4.084, 7.825], [8.793, 6.507, 3.038], [2.399, 6.717, 8.344], [7.988, 1.412, 0.194], [11.295, 10.2, 2.199], [7.041, 7.053, 9.342], [1.701, 11.271, 6.025], [1.926, 9.772, 1.306], [5.327, 5.769, 0.466], [7.92, 2.065, 9.077], [5.048, 11.214, 10.08], [1.831, 11.555, 10.553], [5.284, 1.662, 7.673]], "Si": [[0.633, 10.656, 9.905], [2.178, 5.152, 7.913], [0.606, 8.982, 1.851], [7.158, 3.458, 9.327], [3.431, 2.163, 1.267], [10.401, 1.431, 4.487]]}}, "structure_relaxed_by_dft": {"cubic_cell_side_angstrom": 11.707, "positions_angstrom": {"Ba": [[3.829, 9.724, 3.107], [0.353, 3.316, 10.555]], "Hf": [[7.389, 6.183, 7.518], [9.18, 1.985, 1.643], [8.733, 7.393, 4.833], [0.589, 0.991, 7.195], [8.926, 6.261, 10.24]], "La": [[4.809, 3.775, 6.714], [5.523, 1.805, 3.558], [7.608, 1.422, 6.736], [4.03, 0.237, 6.362], [4.622, 6.298, 9.748], [6.262, 3.703, 0.471], [5.157, 7.536, 5.387], [10.999, 5.681, 1.729], [0.788, 0.352, 1.109], [3.138, 5.89, 1.576], [6.393, 11.243, 0.442], [0.064, 10.124, 4.715], [7.732, 10.567, 3.918], [6.434, 9.657, 8.668], [0.736, 6.851, 10.338], [9.515, 9.178, 0.219], [3.922, 1.538, 9.75], [8.279, 4.301, 4.043], [2.561, 8.955, 7.452], [10.565, 4.056, 7.099], [9.962, 9.163, 7.668], [1.8, 3.012, 4.146], [1.002, 6.641, 5.128], [9.361, 0.536, 9.906], [3.43, 9.499, 11.024], [6.604, 7.582, 1.782]], "O": [[11.665, 7.951, 0.765], [11.635, 11.083, 8.48], [10.062, 7.93, 9.744], [7.986, 8.046, 6.887], [10.693, 1.577, 0.371], [2.947, 7.181, 11.246], [10.246, 6.033, 5.369], [2.871, 8.008, 5.422], [8.005, 10.372, 10.526], [5.813, 11.393, 2.742], [4.801, 9.708, 6.688], [4.834, 1.641, 0.581], [9.839, 3.762, 2.16], [6.967, 8.413, 4.126], [9.213, 5.639, 8.233], [0.924, 8.19, 3.236], [4.439, 8.519, 9.189], [0.57, 2.63, 6.048], [0.265, 8.619, 6.502], [2.34, 2.269, 0.084], [9.217, 0.863, 3.391], [7.894, 4.361, 10.412], [10.917, 2.044, 8.379], [2.82, 1.128, 2.396], [6.312, 0.271, 5.312], [1.221, 5.144, 3.338], [10.54, 5.415, 11.04], [7.314, 5.97, 5.444], [0.633, 4.89, 8.382], [7.325, 2.912, 2.379], [6.574, 3.106, 5.182], [2.377, 1.213, 8.028], [3.785, 2.272, 5.115], [5.312, 6.108, 7.313], [1.196, 5.271, 0.433], [9.624, 2.682, 5.219], [10.648, 0.328, 5.67], [8.392, 7.124, 0.254], [5.077, 9.24, 0.904], [11.673, 1.53, 3.472], [11.146, 10.729, 10.991], [1.266, 9.155, 9.649], [4.574, 7.123, 3.116], [9.631, 9.21, 4.946], [5.626, 3.346, 9.897], [3.252, 4.252, 8.728], [7.891, 9.766, 1.729], [3.861, 3.529, 2.06], [8.425, 11.07, 7.828], [2.395, 4.914, 6.269], [7.096, 4.065, 7.777], [8.732, 6.505, 3.034], [2.39, 6.707, 8.304], [7.962, 1.406, 0.193], [11.265, 10.181, 2.194], [7.024, 7.007, 9.343], [1.696, 11.249, 5.996], [1.941, 9.768, 1.333], [5.324, 5.751, 0.455], [7.863, 2.026, 9.056], [5.022, 11.176, 10.057], [1.843, 11.534, 10.535], [5.271, 1.639, 7.659]], "Si": [[0.636, 10.639, 9.892], [2.174, 5.133, 7.88], [0.611, 8.965, 1.844], [7.142, 3.443, 9.287], [3.43, 2.154, 1.269], [10.387, 1.421, 4.477]]}}, "run_times": ["melt and quench on the learned potential PET-MAD-S 1.6 (with VASP's single points, to correct its pressure), 6 runs (96 to 104 atoms): 8,862 to 11,194 s each on 4 vCPUs (AMD EPYC).", "r²SCAN+rVV10 relaxation in VASP, 6 runs (96 to 104 atoms): 633 to 12,178 s each on 16 vCPUs (AMD EPYC, Intel Xeon).", "r²SCAN response to a field in VASP, 4 runs (102 to 104 atoms): 2,116 to 5,273 s each on 16 vCPUs (AMD EPYC, Intel Xeon).", "r²SCAN+rVV10 force constants in VASP, 4 runs (102 to 104 atoms): 1,206 to 1,996 s each on 16 vCPUs (AMD EPYC).", "r²SCAN+rVV10 elastic constants in VASP, 6 runs (96 to 104 atoms): 1,924 to 6,174 s each on 16 vCPUs (AMD EPYC, Intel Xeon).", "HSE06 levels in VASP, 4 runs (102 to 104 atoms): 374 to 715 s each on 16 vCPUs (AMD EPYC, Intel Xeon).", "r²SCAN optical spectrum in VASP, 4 runs (102 to 104 atoms): 1,755 to 2,282 s each on 16 vCPUs (AMD EPYC)."]}